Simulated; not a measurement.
{"formula": "GdTa3O9", "space_group": "P2_1/m", "property": "electric field gradients and quadrupole couplings", "method": {"name": "r²SCAN", "program": "dft", "known_error": "In our tests on 74 crystals, none a known magnet or with a U, 83 quadrupole couplings lay typically 10% from the measured ones, but small ones can be far off, and in four salts with nearly degenerate d orbitals Fe's Mössbauer splittings were mostly 1.6 to 3 times too large."}, "notes": ["The gradients are for atoms at rest. Vzz is the tensor's principal value of largest size. A coupling is the size of eQVzz/h, for the isotope's tabulated quadrupole moment Q (Stone, IAEA, INDC(NDS)-0833, 2021). A site's number counts its element's sites in the structure's order.", "Spin–orbit coupling is left out, which can move the gradients at and beside Gd and Ta. In our tests it moved some heavy elements' by next to nothing, and Bi's in Bi₂Se₃ by over half.", "The gradient at Gd is less sure than the known error says: in our tests on three metals, Gd's was 0.4 to 1.6 times the measured one.", "The gradients are those of the magnetic state, whose order, uneven filling of the orbitals or slight distortion can give a site a gradient or an asymmetry that the structure's symmetry forbids. Where it makes a site's atoms differ, the largest is given. An NQR line leaves out the hyperfine field of that order, which would split it.", "The remaining notes are on the crystal's structure and ground state.", "In a wide-gap oxide of Ti, V, Nb, Ta, Mo or W, the gap in r²SCAN is typically 0 to 15% below the measured edge of absorption, by our tests.", "r²SCAN can choose the wrong magnetic order, or give one to a crystal that really has none."], "caution": "Some of these results are doubtful; see the notes after them.", "values": {"sites": {"Gd": {"Vzz_1e21_V_per_m2": 11.5, "asymmetry": 0.22, "isotope": "155Gd", "quadrupole_coupling_size_MHz": 353, "highest_NQR_line_MHz": 178}, "Ta1": {"Vzz_1e21_V_per_m2": -26.5, "asymmetry": 0.62, "isotope": "181Ta", "quadrupole_coupling_size_MHz": 2034, "highest_NQR_line_MHz": 418}, "Ta2": {"Vzz_1e21_V_per_m2": -10.4, "asymmetry": 0.97, "isotope": "181Ta", "quadrupole_coupling_size_MHz": 795, "highest_NQR_line_MHz": 153}, "O1": {"Vzz_1e21_V_per_m2": 0.61, "asymmetry": 0.51, "Vzz_axis": "along b", "isotope": "17O", "quadrupole_coupling_size_MHz": 0.38, "highest_NQR_line_MHz": 0.109}, "O2": {"Vzz_1e21_V_per_m2": -1.86, "asymmetry": 0.98, "isotope": "17O", "quadrupole_coupling_size_MHz": 1.15, "highest_NQR_line_MHz": 0.306}, "O3": {"Vzz_1e21_V_per_m2": -2.87, "asymmetry": 0.63, "Vzz_axis": "along c", "isotope": "17O", "quadrupole_coupling_size_MHz": 1.78, "highest_NQR_line_MHz": 0.499}, "O4": {"Vzz_1e21_V_per_m2": 2.96, "asymmetry": 0.96, "Vzz_axis": "towards a neighbouring Ta", "isotope": "17O", "quadrupole_coupling_size_MHz": 1.83, "highest_NQR_line_MHz": 0.488}, "O5": {"Vzz_1e21_V_per_m2": -1.35, "asymmetry": 0.46, "Vzz_axis": "at 73° to its shortest bond (to Ta)", "isotope": "17O", "quadrupole_coupling_size_MHz": 0.838, "highest_NQR_line_MHz": 0.242}, "O6": {"Vzz_1e21_V_per_m2": -1.41, "asymmetry": 0.69, "Vzz_axis": "at 63° to its shortest bond (to Ta)", "isotope": "17O", "quadrupole_coupling_size_MHz": 0.874, "highest_NQR_line_MHz": 0.243}}}, "structure": {"cell": {"a": 5.313, "b": 7.485, "c": 8.223, "beta": 92.44}, "sites": [["Gd", "2e", 0.0338, 0.25, 0.4349], ["Ta", "2a", 0, 0, 0], ["Ta", "4f", 0.473, 0.0074, 0.6983], ["O", "2e", 0.0947, 0.25, 0.9807], ["O", "2e", 0.3421, 0.25, 0.657], ["O", "2e", 0.4295, 0.25, 0.3122], ["O", "4f", 0.1506, 0.5612, 0.7855], ["O", "4f", 0.2616, 0.5408, 0.467], ["O", "4f", 0.3226, 0.5536, 0.1204]], "relaxed_in": "r²SCAN", "starting_structure": "a calculated one from the Materials Project"}, "ground_state": {"method": "r²SCAN", "program": "dft", "energy_above_hull_meV_per_atom": 0, "magnetic_order": "antiferromagnetic", "kind_of_order_is_decided_in_this_method": false}, "notes_on_the_results": {"notes": ["By Löwdin's projections, O2's p orbital along the axis of Vzz holds 1.68 electrons, and the two across it 1.64 each on average; O3's p orbital along the axis of Vzz holds 1.71 electrons, and the two across it 1.64 each on average; O4's p orbital along the axis of Vzz holds 1.61 electrons, and the two across it 1.68 each on average. These counts move charge from anions to cations, so they compare only between sites with like neighbours, and to about 0.03 electron. So small an imbalance says little about the gradient.", "Where the asymmetry is near 1, Vzz's sign and axis say little.", "The remaining notes are on the crystal's structure and ground state.", "Learned potentials relaxed some other structures of this formula and put them higher, and DFT didn't calculate them, so one may still be lower.", "The magnetic order is undecided, since the lowest states are too close to rank with confidence."]}, "run_times": {"this_property": ["r²SCAN single point with electric field gradients (26 atoms, 126 k-points, spin-polarised): 89 s on 16 vCPUs (AMD EPYC).", "r²SCAN single point (26 atoms, 126 k-points, spin-polarised): 66 s on 16 vCPUs (AMD EPYC).", "Together these used 41 vCPU-minutes."]}}